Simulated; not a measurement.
{"formula": "LiTlPdO4", "space_group": "Imma", "property": "relaxed structure and formation energy", "method": {"name": "r²SCAN", "program": "our DFT code", "known_error": "On oxides and halides in our tests, it missed measured formation enthalpies by 0.07 eV per atom and volumes by 1% on average. Its competing phases and elements may have used any of our builds. Put on one zero, their energies agreed within 0.13 meV per atom in nine of ten, but about one magnetic run in fifty ended in another state."}, "notes": ["A learned potential took the relaxation's first steps, and DFT finished it. No distortion of lower symmetry was looked for, except any that an order of spins or orbitals brings, so the crystal may be unstable against one.", "The values with spin–orbit coupling rest on a further run, with no atom moved. All the others leave it out. In our tests on six compounds, our DFT code and VASP differed by 0.01 eV per atom on average in the coupling's effect on the formation energy.", "The hull is built from a list of measured and predicted phases of these elements, in the same method. Most of those were relaxed by a learned potential and then loosely by DFT, which in a few left the potential's cell as it was.", "In our tests the cohesive energies of 22 transition metals missed by 0.4 eV per atom on average, and a compound carries its elements' errors in proportion.", "Without spin–orbit coupling, which lowers free atoms of Tl, Pb, Bi and Po, the cohesive energy is too high.", "A label such as O1 counts that element's sites, in the structure's order.", "The formation energy is relative to bcc Li, hcp Tl, fcc Pd (ferromagnetic in r²SCAN, unlike the real metal; the moments lower that metal by about 10 meV per Pd atom) and O₂ molecules.", "Our list of phases has no other structure of this formula, so none was compared.", "In our tests on compounds of Rh, Ir, Pd, Pt or Au with oxygen or a halogen, the gap in r²SCAN was typically 30 to 50% narrower than HSE06's, which may itself be too wide."], "structure": {"cell": {"a": 6.088, "b": 6.641, "c": 9.099}, "sites": [["Li", "4e", 0, 0.25, 0.5896], ["Tl", "4a", 0, 0, 0], ["Pd", "4c", 0.25, 0.25, 0.25], ["O", "8h", 0, 0.0493, 0.2517], ["O", "8i", 0.2451, 0.25, 0.0296]], "relaxed_in": "r²SCAN", "before_relaxation": {"source": "a calculated one from the Alexandria database", "space_group": "Imma", "cell": {"a": 6.211, "b": 6.715, "c": 9.239}, "sites": [["Li", "4e", 0, 0.25, 0.5891], ["Tl", "4a", 0, 0, 0], ["Pd", "4c", 0.25, 0.25, 0.25], ["O", "8h", 0, 0.0492, 0.2515], ["O", "8i", 0.2445, 0.25, 0.0296]]}}, "values": {"formation_energy_eV_per_atom": -0.965, "energy_above_hull_meV_per_atom": 78, "cohesive_energy_eV_per_atom": 3.7, "band_gap_eV": 1.29, "gap_is_direct": false, "least_direct_gap_eV": 1.85, "density_g_per_cm3": 6.89, "volume_Å3_per_atom": 13.14, "magnetic_order": "none", "formation_energy_with_spin_orbit_eV_per_atom": -0.954, "band_gap_with_spin_orbit_eV": 1.28, "least_direct_gap_with_spin_orbit_eV": 1.85, "dimensions_of_bonding": 3, "is_polar": false, "nearest_neighbours_Å": {"Li–O": 1.89, "Pd–O": 2.01, "Tl–O": 2.25}, "neighbours": {"Li": "4 O (2 at 1.89 and 2 at 2.46 Å, the nearest two 110° apart) [LiO₄ tetrahedron, uneven bonds]", "Tl": "6 O (4 at 2.25 and 2 at 2.31 Å) [TlO₆ octahedron, angles 77 to 103°]", "Pd": "6 O (2 at 2.01 and 4 at 2.02 Å) [PdO₆ octahedron, angles 82 to 98°]", "O1": "2 Pd at 2.02 Å (98° apart), 1 Tl at 2.31 Å and 1 Li at 2.46 Å", "O2": "1 Li at 1.89 Å, 1 Pd at 2.01 Å and 2 Tl at 2.25 Å"}, "shortest_distances_of_other_pairs_Å": {"Pd–Pd": 3.04, "Tl–Pd": 3.2, "Tl–Tl": 3.32, "Li–Pd": 3.44, "Li–Tl": 3.56, "Li–Li": 3.7}, "lowest_mixture_of_other_formulas": [{"formula": "Li2PdO3", "space_group": "C2/m", "share_of_atoms": 0.429, "formation_energy_eV_per_atom": -1.443, "structure_is_from": "the Materials Project"}, {"formula": "Tl2Pd2O7", "space_group": "Fd-3m", "share_of_atoms": 0.393, "formation_energy_eV_per_atom": -0.725, "structure_is_by_analogy": true}, {"formula": "Tl2O3", "space_group": "Ia-3", "share_of_atoms": 0.179, "formation_energy_eV_per_atom": -0.783, "structure_is_from": "the Materials Project"}], "energy_above_that_mixture_meV_per_atom": 78}, "notes_on_the_results": {"notes": ["Through its 4 O, Li shares corners with 6 Tl and 6 Pd. Through its 6 O, Tl shares edges with 2 Tl and 4 Pd, and corners with 6 Li. Through its 6 O, Pd shares edges with 4 Tl and 2 Pd, and corners with 6 Li.", "No moments survive from a start with parallel spins.", "The band gap is indirect, from Γ to the zone-boundary point k = (0, 0, 1). The least direct gap lies at Γ. Here k is in the reciprocal axes of the conventional cell."]}, "run_times": {"relaxation_and_ground_state": ["The learned potential PET-MAD, first guess at the structure, which DFT may not use (14 atoms): 9 s on 4 vCPUs (Intel Xeon).", "Our DFT code, r²SCAN single point, 3 runs (14 atoms): from 8 s (45 k-points) to 16 s (192 k-points) on 4 vCPUs (Intel Xeon), summing to 39 s.", "Our DFT code, r²SCAN relaxation (14 atoms, 48 k-points, 7 steps): 15 s on 4 vCPUs (Intel Xeon).", "Our DFT code, r²SCAN single point with band energies, 3 runs (14 atoms, 48 k-points): from 11 s (bands at 8 k-points) to 22 s (bands at 76 k-points) on 4 vCPUs (Intel Xeon), summing to 44 s.", "Our DFT code, r²SCAN+SOC single point with band energies (14 atoms, 45 k-points, bands at 11 k-points): 14 s on 16 vCPUs (Intel Xeon).", "Together these used 11 vCPU-minutes."]}}